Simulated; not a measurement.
{"material": "amorphous SiO₂/largely crystalline HfO₂ with an oxide layer of 75% Ta and 25% Sr", "family": "dipole layers between amorphous silica and largely crystalline hafnia", "design": {"dopant": "Ta", "codopant": "Sr", "share": 25}, "added_cations_1e14_per_cm2": {"Sr": 1.81, "Ta": 5.44}, "method": "Learned potentials made this structure. NEP89 quenched the two films, and PET-MAD relaxed them, and then, with every mass set to 25 u, melted the middle of the stack at 5000 K, held it at 3200 K for 4.5 ps, cooled it to 1400 K in 9 ps and then to 100 K, and relaxed it. r²SCAN at 500 eV (PAW, Γ point, dipole correction) then relaxed it for up to 12 steps, towards 0.12 eV/Å. Atoms tagged 0 stayed where the potentials put them, and those tagged 2 moved as one body. The undoped stacks' and crystalline oxides' values were calculated beforehand in the DFT code, with the same PAW files. A threshold shift is the vacuum step of a blank, which is the same stack with a layer of HfO₂, less this stack's.", "check_against_measurements": "This method missed its check: for six elements, differences between mean shifts were 0.32 V off, where 0.25 was allowed and predicting no change gives 0.44. That supports a large change's direction, and not its size. The other quantities are unchecked. Measured with Sr alone, in other stacks: the most negative of five caps of unknown dose (Kirsch et al., Applied Physics Letters, 2008), whose shifts were 0.25 to 0.6 V in size (Sivasubramani et al., VLSI Symposium 2007).", "limits": "There is no silicon channel, gate metal or fixed charge, and the layer was put at the interface by hand. The potentials have no explicit long-range electrostatics. PET-MAD's energies favour large dipoles more than r²SCAN's do, so it probably exaggerates differences between layers. The slab's free faces can set its gap. The melt's height is fixed by an assumed volume for each oxide, which the added thickness mostly repeats.", "note": "This is one small glass. Its step scatters from glass to glass by 0.6 to 1.2 V, depending on the layer, so only the mean of many is a prediction. A state's shares are as the DFT code divides it among the atoms, and another division would give other shares.", "zero_of_the_shifts": "The blank only adds HfO₂ to HfO₂, which should shift nothing, yet its vacuum step lies 0.26 ± 0.05 V from that of the stack with no layer, for an unknown cause. So the zero of these shifts is unsure by about that much, and those from the blank were mostly more negative than the measured ones.", "threshold_shift_of_all_cells_V": {"mean": -0.465, "standard_error": 0.065, "cells": 127, "mean_from_the_stack_with_no_layer": -0.205}, "r2SCAN": {"vacuum_step_hafnia_less_silica_eV": -0.902, "slab_gap_eV": 2.783, "highest_filled_state_shares": {"O": 0.95, "Si": 0.04, "Hf": 0.0, "Ta": 0.0, "Sr": 0.01}, "lowest_empty_state_shares": {"O": 0.35, "Si": 0.01, "Hf": 0.02, "Ta": 0.62, "Sr": 0.0}, "threshold_shift_V": -0.125, "largest_force_left_eV_per_angstrom": 0.085, "dopants": {"Sr": {"effective_coordination_number": 3.78, "oxygen_bond_angstrom": 2.481, "share_of_its_oxygens_on_Si": 0.75, "share_of_its_oxygens_on_Hf": 0.12}, "Ta": {"effective_coordination_number": 4.75, "oxygen_bond_angstrom": 1.922, "share_of_its_oxygens_on_Si": 0.3, "share_of_its_oxygens_on_Hf": 0.39}}, "Si_O_Si_bridges": 42, "oxygens_on_one_Si": 12, "O_O_bonds": 0}, "structure_from_the_learned_potentials": {"cell_angstrom": [10.5, 10.5, 30.0], "elements": "O Si O Si O O O O O O Si O Si O O O O Si O Si O O O Si O O Si O O O O Si Si Si O O Si O Si O O O O O O O Si Si Si O Si O Si Si O Si O O O O Si O Si Si O O O O O O Si O O Hf O O O O O O O Hf O O Hf O O Hf Hf Hf Hf O O O O O Hf O O O O O Hf O Hf Hf Hf O Hf O Hf Hf O O O Hf O Hf Hf O O O O Hf O O O O O O Hf O O Hf O O Hf O O Hf Hf O O O O Ta Ta O O O O Ta O Sr Ta O Ta O O O O O O O Sr O O O Ta", "tags": "1000110001011011010110111001100111110001110011100010011110000100000001001121121222111222111222112121122121211221121121122122122221122211211222111111111111111111111111111", "positions_angstrom": [[1.187, 3.313, 10.449], [8.499, 0.38, 6.657], [6.005, 5.307, 8.249], [9.253, 5.872, 7.192], [7.386, 1.885, 12.217], [6.872, 3.733, 10.341], [2.183, 1.842, 8.438], [8.112, 10.235, 8.1], [0.698, 2.908, 6.517], [6.548, 8.875, 9.523], [9.8, 2.844, 7.364], [0.216, 5.924, 10.465], [0.978, 1.937, 9.532], [5.594, 0.103, 7.631], [2.273, 5.048, 12.176], [7.781, 9.774, 11.632], [1.512, 9.627, 8.106], [7.182, 8.392, 10.945], [10.091, 1.973, 8.701], [9.681, 7.116, 9.958], [4.351, 3.995, 9.892], [7.318, 10.379, 5.645], [6.392, 0.887, 10.051], [2.774, 5.958, 13.518], [5.372, 0.012, 12.394], [7.854, 5.862, 6.36], [1.434, 7.113, 6.343], [3.528, 1.482, 15.964], [2.547, 8.684, 10.092], [1.994, 0.681, 6.077], [9.397, 4.352, 7.731], [0.203, 6.026, 15.357], [1.154, 9.442, 10.608], [0.86, 4.695, 11.341], [0.083, 7.289, 16.32], [0.064, 10.089, 14.872], [5.011, 2.874, 6.442], [5.503, 6.865, 6.142], [4.252, 7.87, 6.15], [8.348, 7.268, 10.878], [1.859, 1.439, 13.174], [1.074, 0.576, 10.416], [9.069, 6.907, 8.455], [4.816, 9.271, 5.434], [10.43, 8.558, 10.041], [3.673, 7.238, 13.088], [6.769, 3.419, 11.953], [2.5, 8.381, 8.498], [2.096, 2.129, 6.833], [8.59, 2.023, 6.635], [4.03, 5.803, 16.234], [5.71, 4.23, 5.861], [5.738, 3.947, 9.125], [9.127, 4.461, 13.522], [5.373, 3.363, 12.752], [6.75, 0.534, 11.624], [10.284, 4.254, 12.423], [1.685, 7.072, 7.962], [0.053, 6.23, 6.224], [9.991, 10.393, 6.351], [1.025, 9.971, 6.576], [3.717, 5.21, 14.674], [6.66, 10.376, 8.812], [6.28, 5.552, 6.648], [3.852, 8.416, 7.616], [5.303, 1.534, 5.56], [3.381, 3.003, 6.408], [5.571, 2.79, 7.987], [1.128, 8.597, 5.748], [1.159, 9.278, 12.219], [5.718, 0.02, 6.007], [2.946, 6.941, 5.657], [8.153, 5.311, 20.902], [8.248, 9.292, 19.227], [6.438, 9.236, 22.746], [4.526, 2.601, 20.431], [3.002, 8.215, 19.07], [6.435, 3.989, 22.748], [9.604, 0.282, 18.577], [8.188, 3.663, 24.559], [8.188, 8.914, 24.559], [4.686, 5.103, 23.041], [3.339, 9.647, 14.088], [1.16, 0.216, 20.854], [9.976, 1.41, 20.346], [9.936, 9.237, 22.743], [1.194, 1.22, 24.506], [8.186, 10.352, 23.033], [1.062, 4.256, 19.225], [2.785, 1.475, 20.45], [8.109, 4.002, 19.127], [9.94, 1.262, 22.552], [4.688, 1.22, 24.506], [2.934, 3.99, 22.748], [9.96, 2.891, 18.558], [10.018, 8.245, 18.98], [4.688, 10.351, 23.034], [6.48, 10.488, 19.099], [1.185, 3.661, 24.566], [8.148, 7.838, 20.637], [6.53, 7.992, 18.58], [6.437, 6.513, 22.556], [2.936, 7.767, 24.138], [4.47, 4.435, 17.004], [2.936, 2.514, 24.133], [4.854, 4.107, 19.058], [9.937, 2.516, 24.134], [4.931, 9.406, 17.087], [1.406, 7.873, 17.732], [1.182, 8.914, 24.56], [1.187, 5.101, 23.041], [9.899, 6.684, 20.356], [6.398, 2.761, 18.78], [2.939, 1.267, 22.546], [8.351, 0.038, 20.877], [3.032, 6.585, 20.389], [4.682, 3.661, 24.562], [6.484, 6.663, 20.453], [4.7, 9.35, 19.271], [9.94, 3.986, 22.747], [8.18, 1.224, 24.503], [1.121, 5.363, 21.034], [1.193, 6.473, 24.51], [1.186, 10.353, 23.033], [4.822, 7.828, 20.633], [2.941, 6.517, 22.554], [2.935, 9.241, 22.751], [9.936, 6.512, 22.556], [8.189, 6.472, 24.512], [7.709, 4.474, 12.775], [6.378, 1.487, 20.395], [6.435, 1.263, 22.547], [4.688, 8.91, 24.559], [6.438, 7.764, 24.138], [8.113, 3.96, 17.018], [8.218, 2.542, 20.55], [9.937, 7.769, 24.135], [4.765, 5.33, 20.864], [2.822, 6.719, 16.737], [6.435, 2.515, 24.131], [8.189, 5.102, 23.039], [4.687, 6.47, 24.516], [3.305, 0.347, 18.769], [1.09, 2.763, 20.626], [8.162, 9.209, 16.856], [4.883, 8.77, 13.241], [1.595, 10.287, 13.737], [5.438, 6.701, 16.244], [1.389, 6.303, 14.261], [0.59, 1.664, 16.504], [9.723, 5.275, 18.977], [9.617, 3.102, 16.416], [1.241, 6.564, 19.196], [5.326, 2.978, 15.196], [9.747, 10.442, 16.614], [9.371, 5.803, 14.412], [2.337, 1.125, 17.253], [2.312, 2.602, 18.459], [1.292, 9.874, 17.18], [0.388, 4.626, 16.246], [3.011, 4.95, 19.174], [5.977, 7.905, 11.914], [8.626, 1.333, 16.212], [4.618, 0.1, 20.919], [3.509, 2.672, 11.52], [9.245, 3.217, 14.544], [6.058, 8.727, 14.654], [6.47, 5.324, 18.939], [6.286, 8.354, 16.625]]}, "structure_after_r2SCAN": {"cell_angstrom": [10.5, 10.5, 30.0], "elements": "O Si O Si O O O O O O Si O Si O O O O Si O Si O O O Si O O Si O O O O Si Si Si O O Si O Si O O O O O O O Si Si Si O Si O Si Si O Si O O O O Si O Si Si O O O O O O Si O O Hf O O O O O O O Hf O O Hf O O Hf Hf Hf Hf O O O O O Hf O O O O O Hf O Hf Hf Hf O Hf O Hf Hf O O O Hf O Hf Hf O O O O Hf O O O O O O Hf O O Hf O O Hf O O Hf Hf O O O O Ta Ta O O O O Ta O Sr Ta O Ta O O O O O O O Sr O O O Ta", "tags": "1000110001011011010110111001100111110001110011100010011110000100000001001121121222111222111222112121122121211221121121122122122221122211211222111111111111111111111111111", "positions_angstrom": [[1.194, 3.322, 10.399], [8.499, 0.38, 6.657], [6.005, 5.307, 8.249], [9.253, 5.872, 7.192], [7.43, 1.895, 12.168], [6.889, 3.692, 10.283], [2.183, 1.842, 8.438], [8.112, 10.235, 8.1], [0.698, 2.908, 6.517], [6.544, 8.878, 9.505], [9.8, 2.844, 7.364], [0.205, 5.941, 10.401], [0.978, 1.935, 9.522], [5.594, 0.103, 7.631], [2.278, 5.091, 12.042], [7.764, 9.777, 11.615], [1.512, 9.627, 8.106], [7.165, 8.394, 10.932], [10.091, 1.973, 8.701], [9.665, 7.134, 9.95], [4.363, 3.997, 9.906], [7.318, 10.379, 5.645], [6.412, 0.908, 10.02], [2.727, 6.028, 13.363], [5.341, 0.07, 12.299], [7.854, 5.862, 6.36], [1.434, 7.113, 6.343], [3.429, 1.587, 15.771], [2.539, 8.691, 10.091], [1.994, 0.681, 6.077], [9.397, 4.352, 7.731], [0.143, 6.108, 15.165], [1.139, 9.446, 10.594], [0.861, 4.714, 11.254], [0.014, 7.39, 16.101], [-0.11, 10.181, 14.683], [5.011, 2.874, 6.442], [5.503, 6.865, 6.142], [4.252, 7.87, 6.15], [8.338, 7.277, 10.876], [1.772, 1.468, 13.048], [1.074, 0.571, 10.391], [9.069, 6.907, 8.455], [4.816, 9.271, 5.434], [10.409, 8.575, 10.025], [3.596, 7.32, 12.944], [6.784, 3.415, 11.897], [2.5, 8.381, 8.498], [2.096, 2.129, 6.833], [8.59, 2.023, 6.635], [3.932, 5.847, 16.044], [5.71, 4.23, 5.861], [5.738, 3.947, 9.125], [9.095, 4.531, 13.373], [5.422, 3.338, 12.746], [6.76, 0.555, 11.588], [10.299, 4.266, 12.342], [1.685, 7.072, 7.962], [0.053, 6.23, 6.224], [9.991, 10.393, 6.351], [1.025, 9.971, 6.576], [3.652, 5.261, 14.497], [6.66, 10.376, 8.812], [6.28, 5.552, 6.648], [3.852, 8.416, 7.616], [5.303, 1.534, 5.56], [3.381, 3.003, 6.408], [5.571, 2.79, 7.987], [1.128, 8.597, 5.748], [1.135, 9.282, 12.202], [5.718, 0.02, 6.007], [2.946, 6.941, 5.657], [8.053, 5.44, 20.674], [8.156, 9.4, 19.023], [6.328, 9.363, 22.525], [4.412, 2.713, 20.224], [2.93, 8.299, 18.818], [6.326, 4.116, 22.527], [9.524, 0.391, 18.377], [8.079, 3.79, 24.338], [8.078, 9.042, 24.338], [4.576, 5.23, 22.82], [3.289, 9.716, 13.998], [1.052, 0.327, 20.628], [9.864, 1.536, 20.139], [9.827, 9.364, 22.522], [1.085, 1.348, 24.285], [8.077, 10.479, 22.812], [0.969, 4.377, 19.01], [2.667, 1.594, 20.239], [7.994, 4.128, 18.919], [9.83, 1.39, 22.331], [4.579, 1.348, 24.284], [2.824, 4.117, 22.527], [9.848, 2.994, 18.355], [9.906, 8.344, 18.74], [4.578, 10.478, 22.813], [6.377, 10.594, 18.875], [1.075, 3.788, 24.345], [8.051, 7.964, 20.441], [6.455, 8.079, 18.401], [6.327, 6.64, 22.335], [2.827, 7.894, 23.917], [4.379, 4.488, 16.824], [2.827, 2.641, 23.912], [4.735, 4.22, 18.875], [9.828, 2.644, 23.913], [4.826, 9.465, 16.892], [1.321, 7.978, 17.515], [1.073, 9.041, 24.339], [1.077, 5.229, 22.82], [9.798, 6.794, 20.14], [6.278, 2.867, 18.561], [2.83, 1.394, 22.325], [8.241, 0.165, 20.654], [2.925, 6.709, 20.179], [4.573, 3.788, 24.341], [6.383, 6.792, 20.241], [4.591, 9.465, 19.062], [9.83, 4.113, 22.526], [8.07, 1.351, 24.282], [1.013, 5.469, 20.812], [1.083, 6.601, 24.289], [1.076, 10.48, 22.812], [4.721, 7.955, 20.427], [2.832, 6.644, 22.333], [2.826, 9.368, 22.53], [9.827, 6.64, 22.335], [8.079, 6.6, 24.29], [7.703, 4.558, 12.596], [6.271, 1.592, 20.172], [6.326, 1.391, 22.326], [4.578, 9.038, 24.338], [6.328, 7.892, 23.917], [7.99, 4.067, 16.816], [8.1, 2.667, 20.331], [9.828, 7.896, 23.914], [4.647, 5.456, 20.648], [2.71, 6.753, 16.538], [6.325, 2.643, 23.91], [8.079, 5.23, 22.818], [4.578, 6.597, 24.294], [3.18, 0.446, 18.564], [0.985, 2.88, 20.415], [8.058, 9.31, 16.668], [4.82, 8.839, 13.13], [1.524, 10.349, 13.684], [5.325, 6.762, 16.07], [1.323, 6.367, 14.066], [0.481, 1.761, 16.305], [9.628, 5.383, 18.757], [9.517, 3.195, 16.257], [1.136, 6.708, 19.008], [5.471, 2.964, 15.221], [9.617, 10.53, 16.421], [9.316, 5.893, 14.223], [2.228, 1.238, 17.053], [2.205, 2.723, 18.246], [1.206, 9.973, 16.932], [0.292, 4.715, 16.065], [2.898, 5.083, 18.952], [5.934, 7.914, 11.859], [8.497, 1.445, 16.062], [4.515, 0.22, 20.694], [3.504, 2.706, 11.562], [9.138, 3.286, 14.39], [6.024, 8.822, 14.514], [6.353, 5.434, 18.737], [6.188, 8.404, 16.46]]}, "run_times": ["melt and quench of 2 cells with the learned potential PET-MAD, 64 runs (169 atoms): 2,132 to 3,980 s each on 4 vCPUs (AMD EPYC, Intel Xeon).", "r²SCAN relaxation, 128 runs (169 atoms): 130 to 752 s each on 16 vCPUs (AMD EPYC, Intel Xeon).", "HSE06 single point, 4 runs (169 atoms): 419 to 652 s each on 16 vCPUs (AMD EPYC)."]}